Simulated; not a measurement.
{"formula": "RhCu2", "space_group": "Cm", "property": "Bader charges", "method": {"name": "r²SCAN, with Bader's analysis of the density", "program": "our DFT code", "known_error": "In our tests on over 100 crystals, our DFT code's and VASP's mean charges of an element differed by 0.01 e in the median, and by about 0.3 e at most, in perchlorates, where our DFT code's match a calculation with all the electrons."}, "notes": ["Sites are numbered by element in the order of the structure's list, and are given only where an element's atoms differ by 0.05 e or more.", "A Bader charge is not an oxidation state: in a salt it's usually smaller, and in an alloy it also counts how the atoms share the space.", "Our own script averages the atoms' charges, and gives any maximum of the density on a bond between two like atoms of a non-metal or metalloid to those atoms.", "Electrons between the atoms, as in an electride, count as an atom's unless the density has a maximum there."], "caution": "The crystal's structure or ground state is in some doubt; see the notes after the results.", "values": {"mean_charges_e": {"Rh": -0.26, "Cu": 0.13}, "charges_of_unlike_sites_e": {"Cu1": 0.15, "Cu2": 0.13, "Cu3": 0.09, "Cu4": 0.15}, "mean_basin_volumes_Å3": {"Rh": 14.9, "Cu": 11.2}}, "structure": {"cell": {"a": 9.587, "b": 2.62, "c": 6.172, "beta": 105.83}, "sites": [["Rh", "2a", 0, 0, 0], ["Rh", "2a", 0.3366, 0, 0.6617], ["Cu", "2a", 0.0583, 0, 0.5959], ["Cu", "2a", 0.3858, 0, 0.272], ["Cu", "2a", 0.6682, 0, 0.3288], ["Cu", "2a", 0.7181, 0, 0.9371]], "relaxed_in": "r²SCAN", "starting_structure": "a calculated one from the Alexandria database"}, "ground_state": {"method": "r²SCAN", "program": "our DFT code", "energy_above_hull_meV_per_atom": 46, "magnetic_order": "antiferromagnetic"}, "notes_on_the_results": {"notes": ["The remaining notes are on the crystal's structure and ground state.", "Another structure of this formula, one from Alexandria in space group P-3m1, lies 11 meV per atom below the crystal.", "DFT often gives a metal weak moments that the real one lacks, so this one's may not be real."]}, "run_times": {"this_property": ["Our DFT code, r²SCAN single point with Bader charges (12 atoms, 576 k-points, spin-polarised): 2.3 min on 16 vCPUs (Intel Xeon)."]}}